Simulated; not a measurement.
{"step": "SiH3N(CH3)2* → N(CH3)2* + SiH3*", "covered_by": "(CH3)3CN*, 4 in the cell, or 2.4 a nm²", "face": "tetragonal MoSi₂(112)", "about": "Part of a network of reactions for the thermal atomic layer deposition of MoSi2 on itself. The slab was cut from the crystal at rev-vdW-DF2's lattice (a = 3.215, c = 7.867 Å), and is 8.3 Å thick, with its lowest 57% of atoms held and Si outermost. In rev-vdW-DF2 it had the lowest surface energy of 19 endings of 9 low-index faces that aren't polar, each in its smallest cell, at chemical potentials midway between those of the film's equilibria with its two neighbouring solids. In rev-vdW-DF2's tests of this slab with Cl, CO and an adatom, a finer k-mesh than the energies' moved an energy of adsorption by up to 0.02 eV (1.8%), a wider cell (where the site was the same) by 0.03 eV (2.3%), and more held layers by 0.09 eV (7.4%), where the percentages are of those energies' mean size. Its outer atoms shift off their symmetric places, in patterns that lie within 0.02 eV a cell of one another. The film is taken to be this form of the crystal, though it may grow in another, or be amorphous.", "method": "Plane-wave PAW DFT in our DFT code. rev-vdW-DF2 made the structures and vibrations, from starts that learned potentials proposed, and r²SCAN+rVV10, optB88-vdW and RPBE are single points on those structures. optB88-vdW is close kin to rev-vdW-DF2, so their agreement shows little. RPBE has no dispersion, so it binds large fragments too weakly, to the slab and to each other. A star marks what is adsorbed. Energies are electronic, with no zero-point energy unless they say so. PET-MAD ran with D3 dispersion. The slab is Mo32Si80, with its lowest 64 atoms held, in a cell of 1.65 nm² by 25 Å, with a dipole correction. Its k-mesh is 2×2 shifted for structures and 2×2 shifted for energies, which are extrapolated from a Gaussian smearing of 0.2 eV. Each energy had a search for lower electronic states. rev-vdW-DF2's also tested for a magnet, and the other methods have spin only where it found one. In a bond or a structure the slab's atoms are marked (s) and the layer's (l), and z is from the slab's highest atom under the layer alone. Atoms count as bonded within 1.22 times the sum of their covalent radii plus 0.1 Å, and hollows of different stacking aren't told apart. Wavenumbers are with the slab held still, so by the reduced mass the stretch of a bond to one of its atoms is too low, by up to about half where that atom is much the lighter. The layer is held still too, so the stretch of a heavy atom's bond to one of its light atoms can be several times too low. The layer's copies are spectators, and whatever the equation names is added to them. Every structure has that same count, which stay whole on the slab but are arranged anew, and its energy is taken against the layer alone, as its own search arranged it, which needn't be the lowest way. What is added can squeeze the spectators into the rest of a small cell, which can cost more than on a wide face at this coverage. Only a metal atom that is added, bare or in a complex, may bond to spectators, and not if one of its ligands is their like. Any other bond to one counts as another species, and so as another step. Whether such a layer would form, or last at a process's temperature, isn't tested here. Each reactant and product is at its lowest found, in a cell of its own with the whole layer. But SiH3N(CH3)2* was sought by landing the free molecule, so a lower form may lie behind a barrier. A path may pass through such a form, and the values still count from the given one.", "the_layer_alone_in_rev-vdW-DF2": {"copies_by_their_bonds": {"N to 1 Mo and 2 Si": 4}}, "search": "The learned potential PET-MAD began 18 scans and 40 guesses with the bonds half made, tried tops in 64 further arrangements of the spectators, and refined the lowest. DFT tried 3 of its lowest paths, and a lower one may exist. Moves between sites, of the spectators too, are taken to be faster than the step.", "known_errors": ["Against 15 barriers of small molecules on Ru, Rh, Ir and NiAl, derived from measurements (three are those of functionals that match molecular beams, one of them RPBE), the mean absolute error was 0.41 eV (46% of the mean size) in rev-vdW-DF2, 0.50 (55%) in r²SCAN+rVV10, 0.35 (39%) in optB88-vdW and 0.16 (18%) in RPBE. On average rev-vdW-DF2 put the 7 from the gas 0.56 eV (77%) too low, the 5 splittings on the surface 0.29 eV (31%) too low and the 3 recombinations 0.28 eV (22%) too high. In rev-vdW-DF2, 29 differences between them of over 0.2 eV (0.87 on average) were 58% off, and 86% had the right sign. So rev-vdW-DF2 missed our pass mark (0.2 eV and 25%, with differences under 50% off and 85% right in sign). RPBE met it. Trends between faces are barely tested. No measured case had a halogen, a precursor or a large ligand, or was on Mo or a silicide.", "That check is of clean faces. Among spectators only two values were checked, water's binding among O on Ru and CO's barrier to burning among O on Rh (with 0.44 of a layer, against the measured 0.5), and the mean absolute error was 0.18 eV (20% of the mean size) in rev-vdW-DF2, 0.33 (37%) in r²SCAN+rVV10, 0.18 (21%) in optB88-vdW and 0.27 (30%) in RPBE. These are too few for a pass.", "A lower arrangement may exist. A fragment that is no step's reactant has seldom had such a start.", "Of 161 random states and tops on covered faces, a search twice as long from another seed found one lower by over 0.1 eV for 29 (18%), by 1.12 eV at most, and only a higher one for 25. It found one for 1 of the 2 that had none.", "In 14 random cases with no spin in the narrower cells, VASP's r²SCAN+rVV10 gave the saddles' heights over their two ends within 0.008 eV of this program's on average (1.0% of their mean size), and 0.04 eV at worst."], "outcome": "The top is a saddle that was converged on DFT's forces, with a negative curvature along its mode. DFT relaxations from its two sides gave the structures before and after it. Those could stop at 0.05 eV/Å, so either may be a shelf and no true minimum. It's the highest point of a path of several stages, not all of which DFT followed. The reactants are still whole on both sides of this saddle, so it only changes how they're bound. A further search went on from there towards the products, and its top lies 0.45 eV lower in rev-vdW-DF2.", "top_above_the_reactants_eV": {"covered": {"rev-vdW-DF2": 1.24, "r²SCAN+rVV10": 1.13, "optB88-vdW": 1.32, "RPBE": 2.23, "range": "1.10 eV, 74% of their mean size (0.19 eV without RPBE)"}, "clean": {"rev-vdW-DF2": 0.44, "r²SCAN+rVV10": 0.5, "optB88-vdW": 0.47, "RPBE": 0.41}}, "top_above_the_free_molecule_eV": {"covered": {"rev-vdW-DF2": 0.86, "r²SCAN+rVV10": 0.74, "optB88-vdW": 0.8, "RPBE": 2.47, "range": "1.73 eV, 142% of their mean size (0.12 eV without RPBE)", "signs": "agree"}, "clean": {"rev-vdW-DF2": -0.84, "r²SCAN+rVV10": -0.88, "optB88-vdW": -0.83, "RPBE": 0.19}}, "rise_of_the_top_from_the_clean_face_eV": {"rev-vdW-DF2": 1.7, "r²SCAN+rVV10": 1.62, "optB88-vdW": 1.64, "RPBE": 2.28, "range": "0.66 eV, 36% of their mean size (0.08 eV without RPBE)", "signs": "agree"}, "rates": {"about": "By transition-state theory, at kT/h over the highest in free energy of the top and the two sides, with no tunnelling, diffusion or count of equivalent paths. Where two fragments meet, a constant is per site, and is to be multiplied by both coverages. The adsorbate's atoms vibrate harmonically on a rigid slab, with imaginary modes and those under 50 cm⁻¹ raised to that, which understates the entropy of what is loosely bound. They leave out the layer's own vibrations and the entropy of its arrangements. The products apart have no energy here, so no rise to them is counted.", "°C": [200, 300, 400], "forward": {"rev-vdW-DF2_zero_point_change_to_the_top_eV": 0.01, "rev-vdW-DF2_prefactor_over_the_top_at_300_°C_per_s": "1.1e+10", "log10_rate_constant_per_s": {"rev-vdW-DF2": [-3.2, -0.9, 0.7], "r²SCAN+rVV10": [-2.0, 0.0, 1.5], "optB88-vdW": [-4.1, -1.7, 0.1], "RPBE": [-13.8, -9.7, -6.8], "range": [11.8, 9.7, 8.3], "range_without_RPBE": [2.1, 1.7, 1.4]}}, "from_the_gas": {"about": "Of an ideal gas that is trapped at every collision, and then either leaves or takes this step, on 15 sites a nm². It assumes a free way to where the path begins, which may be a ready hole in the layer, so the real chance may be orders of magnitude lower.", "collisions_per_site_and_s_at_10_Pa": [9300.0, 8500.0, 7800.0], "log10_chance_per_collision_if_the_way_in_is_free": {"rev-vdW-DF2": [-15.8, -14.1, -12.8], "r²SCAN+rVV10": [-14.6, -13.0, -11.9], "optB88-vdW": [-15.2, -13.5, -12.3], "RPBE": [-33.0, -28.2, -24.9], "range": [18.4, 15.2, 13.0], "range_without_RPBE": [1.2, 1.1, 0.9]}}}, "in_rev-vdW-DF2": {"apart": {"SiH3N(CH3)2*": "it lies clear of the slab", "SiH3*": "Si to 1 Si"}, "along_the_path": {"before": {"eV_against_the_top_on_the_structures_mesh": -0.32, "parting_N5–Si10_Å": 1.84, "bonded": "N to 1 Si"}, "top": {"eV_against_the_top_on_the_structures_mesh": 0.0, "parting_N5–Si10_Å": 1.89, "bonded": "N to 1 Si"}, "after": {"eV_against_the_top_on_the_structures_mesh": -0.1, "parting_N5–Si10_Å": 2.02, "bonded": "N to 1 Si; Si to 2 Si"}}, "at_the_top": {"bonds_to_the_slab_Å": {"N5–Si(s)": [1.99]}, "own_bonds_Å": {"C1–N5": 1.49, "N5–C6": 1.48, "N5–Si10": 1.89, "Si10–H11": 1.5, "Si10–H12": 1.51, "Si10–H13": 1.51}, "bader_charge_e": -0.25, "bader_charges_e": {"C1": 0.27, "N5": -1.49, "C6": 0.28, "Si10": 2.5}, "work_function_eV": {"the_layer_alone": 3.35, "with_it": 3.27}, "wavenumbers_cm-1": "87i 86 94 135 197 216 237 249 300 320 420 425 524 616 697 745 786 886 970 1012 1078 1114 1148 1208 1381 1406 1415 1425 1436 1442 1944 2068 2080 2915 2927 2982 3001 3022 3041", "to_the_nearest_spectators_Å": ["H8–H(l) 2.10", "H4–H(l) 2.20", "H12–H(l) 2.81"], "structure_Å": "C1 0.00 0.00 2.55; H2 0.08 -0.12 3.64; H3 -0.39 -0.92 2.10; H4 -0.69 0.82 2.32; N5 1.34 0.31 1.99; C6 1.88 1.53 2.63; H7 2.03 1.36 3.71; H8 2.84 1.79 2.15; H9 1.18 2.37 2.48; Si10 2.52 -1.16 2.20; H11 3.81 -0.40 2.14; H12 1.73 -2.17 1.40; H13 2.34 -1.53 3.65; Si(s) 1.24 0.48 0.01; H(l) 3.85 3.58 2.61; H(l) -2.77 1.47 2.00; H(l) 0.50 -4.37 2.65"}}, "notes": ["SiH3N(CH3)2* is bound differently on the clean face (N to 1 Si), so the two faces' values are of unlike states.", "Some of the clean face's values are from a cell of another width.", "The two faces' tops are bound in unlike ways, so their difference includes a change of path.", "In RPBE the reactant lies above the free molecule at this structure, so barriers and rates from that state mean little there."], "run_times": ["a search for a fragment's layers with the learned potential PET-MAD (224 atoms): 6,146 s on 16 vCPUs (AMD EPYC).", "anneals by molecular dynamics, and relaxations with a learned potential, and not DFT (168 atoms): 145 s on one shared H100.", "relaxations with a learned potential, and not DFT (168 atoms): 2 s on one shared H100.", "rev-vdW-DF2 relaxation of a slab in our DFT code, 2 runs (168 atoms): 158 to 233 s each on 16 vCPUs (AMD EPYC).", "rev-vdW-DF2 single point on a slab in our DFT code, with a search for lower electronic states, 4 runs (168 to 181 atoms): 89 to 418 s each on 16 vCPUs (AMD EPYC, Intel Xeon).", "a search for a fragment's poses with the learned potential PET-MAD (125 atoms): 929 s on 16 vCPUs (AMD EPYC).", "a search for a step's saddles with the learned potential PET-MAD, 3 runs (125 to 181 atoms): 1,924 to 5,261 s each on 16 vCPUs (AMD EPYC).", "a search for a fragment's poses among spectators with the learned potential PET-MAD (181 atoms): 1,525 s on 16 vCPUs (Intel Xeon).", "rev-vdW-DF2 search for a saddle and its ends in our DFT code, with the learned potential PET-MAD choosing the steps, 2 runs (181 atoms): 1,358 to 2,294 s each on 16 vCPUs (AMD EPYC, Intel Xeon).", "r²SCAN+rVV10 single point on a slab in our DFT code, with a search for lower electronic states, 2 runs (168 to 181 atoms): 99 to 126 s each on 16 vCPUs (AMD EPYC).", "optB88-vdW single point on a slab in our DFT code, with a search for lower electronic states, 2 runs (168 to 181 atoms): 41 to 66 s each on 16 vCPUs (AMD EPYC, Intel Xeon).", "RPBE single point on a slab in our DFT code, with a search for lower electronic states, 2 runs (168 to 181 atoms): 27 to 65 s each on 16 vCPUs (AMD EPYC, Intel Xeon).", "rev-vdW-DF2 force constants of an adsorbate by finite differences in our DFT code, 3 runs (181 atoms): 685 to 1,068 s each on 16 vCPUs (Intel Xeon)."]}